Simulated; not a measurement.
{"material": "amorphous SiO₂/largely crystalline HfO₂ with an oxide layer of 75% P and 25% Dy", "family": "dipole layers between amorphous silica and largely crystalline hafnia", "design": {"dopant": "Dy", "codopant": "P", "share": 75}, "added_cations_1e14_per_cm2": {"Dy": 1.81, "P": 5.44}, "method": "Learned potentials made this structure. NEP89 quenched the two films, and PET-MAD relaxed them, and then, with every mass set to 25 u, melted the middle of the stack at 5000 K, held it at 3200 K for 4.5 ps, cooled it to 1400 K in 9 ps and then to 100 K, and relaxed it. r²SCAN in our DFT code at 500 eV (PAW, Γ point, dipole correction) then relaxed it for up to 12 steps, towards 0.12 eV/Å. Atoms tagged 0 stayed where the potentials put them, and those tagged 2 moved as one body. The undoped stacks' and crystalline oxides' values were calculated beforehand in our DFT code, with the same PAW files. A threshold shift is the vacuum step of a blank, which is the same stack with a layer of HfO₂, less this stack's. The learned potential is poor for open 4f shells, so it melted Y in place of Dy, and only the DFT relaxation tells the two apart. There Dy is trivalent, with its 4f electrons held in the core, so their levels are left out of the gap. In trials with P alone, no chain of bonds joined the silica to the hafnia in 3 of 16 cells. The shift of such a cell is that of two separate faces with the oxide between them, and not of a bonded gate stack.", "check_against_measurements": "This method missed its check: for six elements, differences between mean shifts were 0.32 V off, where 0.25 was allowed and predicting no change gives 0.44. That supports a large change's direction, and not its size. The other quantities are unchecked. Measured with Dy alone, in other stacks: about −0.25 V from a 1 nm cap, of which an unknown share reached the interface (Van Elshocht et al., Journal of Vacuum Science and Technology B 27, 209, 2009). No measured shift was compared for P.", "limits": "There is no silicon channel, gate metal or fixed charge, and the layer was put at the interface by hand. The potentials have no explicit long-range electrostatics. PET-MAD's energies favour large dipoles more than r²SCAN's do, so it probably exaggerates differences between layers. The slab's free faces can set its gap. The melt's height is fixed by an assumed volume for each oxide, which the added thickness mostly repeats.", "note": "This is one small glass. Its step scatters from glass to glass by 0.6 to 1.2 V, depending on the layer, so only the mean of many is a prediction. A state's shares are as our DFT code divides it among the atoms, and another division would give other shares.", "caution": "Some of these results are doubtful; see the notes after them.", "zero_of_the_shifts": "The blank only adds HfO₂ to HfO₂, which should shift nothing, yet its vacuum step lies 0.26 ± 0.05 V from that of the stack with no layer, for an unknown cause. So the zero of these shifts is unsure by about that much, and those from the blank were mostly more negative than the measured ones.", "threshold_shift_of_all_cells_V": {"mean": -0.463, "standard_error": 0.103, "cells": 126, "mean_from_the_stack_with_no_layer": -0.189}, "r2SCAN": {"vacuum_step_hafnia_less_silica_eV": -2.472, "slab_gap_eV": 3.089, "highest_filled_state_shares": {"O": 0.94, "Si": 0.04, "Hf": 0.0, "P": 0.0, "Dy": 0.02}, "lowest_empty_state_shares": {"O": 0.41, "Si": 0.0, "Hf": 0.59, "P": 0.0, "Dy": 0.0}, "threshold_shift_V": 1.044, "largest_force_left_eV_per_angstrom": 0.112, "dopants": {"Dy": {"effective_coordination_number": 4.43, "oxygen_bond_angstrom": 2.196, "share_of_its_oxygens_on_Si": 0.6, "share_of_its_oxygens_on_Hf": 0.2}, "P": {"effective_coordination_number": 3.97, "oxygen_bond_angstrom": 1.537, "share_of_its_oxygens_on_Si": 0.17, "share_of_its_oxygens_on_Hf": 0.71}}, "Si_O_Si_bridges": 43, "oxygens_on_one_Si": 10, "O_O_bonds": 0}, "structure_from_the_learned_potentials": {"cell_angstrom": [10.5, 10.5, 30.0], "elements": "O Si Si Si O O O Si O O O Si Si O Si O Si Si Si O Si O O Si O O O Si Si O O O O O Si O O Si O O Si O O O O Si O O Si O O O O Si O Si O O O Si Si O O Si O O O O O O O O O O O O O O O Hf O O O Hf O O O Hf O O Hf O Hf O O O O Hf O O O Hf O O Hf O O Hf Hf Hf O O O Hf O Hf O O O O O Hf Hf Hf Hf O O O Hf Hf O O Hf O O O Hf Hf Hf O Hf O O O O P O O O O O P O O O P P P O Dy O P O O O Dy O O O O", "tags": "00111100000110111001000110100110001110100111110011010100111110001101111012212111111212121221211121122221122121122121221212122111122212221121222111111111111111111111111111", "positions_angstrom": [[3.377, 3.662, 5.826], [4.443, 4.417, 6.81], [7.02, 6.405, 8.997], [4.344, 0.649, 13.856], [4.616, 5.456, 17.658], [8.45, 5.847, 12.044], [4.053, 10.207, 8.275], [3.452, 9.07, 7.272], [10.32, 10.194, 5.64], [0.429, 7.787, 6.923], [9.6, 4.135, 7.138], [5.536, 8.706, 12.162], [4.762, 10.416, 9.725], [0.727, 4.237, 5.183], [4.591, 3.666, 12.609], [3.624, 0.726, 10.544], [0.91, 8.193, 11.181], [1.226, 7.245, 8.272], [0.24, 4.218, 8.256], [3.578, 4.967, 12.775], [5.361, 7.169, 6.755], [0.87, 9.965, 8.095], [9.397, 2.346, 5.149], [8.344, 7.322, 11.528], [0.539, 1.334, 9.982], [4.699, 8.564, 6.368], [7.929, 2.458, 9.959], [9.644, 3.925, 5.551], [10.428, 0.563, 8.77], [1.959, 7.12, 11.885], [8.926, 0.033, 9.269], [4.219, 6.012, 6.688], [7.773, 5.666, 7.782], [6.551, 6.678, 5.763], [2.397, 0.594, 11.615], [4.756, 3.484, 10.975], [0.093, 3.789, 9.792], [0.819, 9.331, 6.595], [4.299, 2.235, 13.312], [2.749, 7.837, 8.11], [1.814, 3.294, 6.029], [8.034, 7.247, 9.907], [2.956, 0.179, 13.057], [5.327, 9.959, 13.213], [6.065, 4.05, 13.246], [3.433, 6.362, 11.886], [6.019, 4.172, 6.418], [0.948, 5.666, 8.368], [7.699, 0.893, 9.95], [6.198, 0.588, 9.387], [9.992, 1.498, 7.517], [9.853, 8.123, 11.851], [1.41, 1.772, 5.619], [4.65, 4.603, 9.792], [2.364, 9.515, 6.144], [7.235, 5.285, 6.273], [4.539, 7.421, 12.45], [1.822, 2.145, 11.734], [0.642, 7.805, 9.661], [0.441, 2.649, 10.971], [8.929, 6.11, 15.64], [4.112, 3.984, 8.335], [5.928, 7.349, 8.283], [10.37, 1.303, 5.935], [6.208, 5.209, 9.794], [7.984, 10.109, 13.937], [1.483, 3.366, 7.627], [7.619, 0.316, 11.524], [5.114, 9.119, 10.642], [9.66, 7.113, 14.67], [3.712, 5.827, 10.346], [8.346, 4.826, 5.156], [9.852, 0.505, 12.721], [3.398, 5.311, 23.033], [10.397, 0.06, 23.03], [8.683, 9.064, 20.84], [6.897, 7.838, 22.843], [6.598, 1.35, 18.993], [1.658, 3.468, 20.999], [3.341, 7.566, 20.588], [5.174, 6.896, 21.175], [0.411, 1.494, 19.47], [10.073, 5.537, 16.753], [10.398, 3.837, 24.419], [3.363, 9.458, 20.197], [8.646, 2.543, 24.79], [5.766, 3.858, 19.876], [1.648, 1.174, 23.313], [2.285, 4.569, 17.863], [5.147, 7.796, 24.798], [3.398, 3.836, 24.416], [8.403, 1.757, 15.721], [5.15, 1.173, 23.313], [8.805, 1.268, 21.069], [0.562, 9.194, 19.894], [5.853, 1.372, 15.157], [3.396, 2.584, 22.83], [6.72, 0.929, 16.98], [2.178, 0.455, 17.483], [1.652, 4.983, 24.85], [3.398, 0.058, 23.027], [8.648, 6.429, 23.33], [1.647, 2.543, 24.784], [8.915, 8.656, 18.23], [10.265, 7.584, 20.705], [8.648, 10.24, 24.847], [10.399, 5.313, 23.037], [4.665, 0.31, 19.652], [10.397, 9.093, 24.426], [1.671, 2.524, 18.059], [7.833, 7.087, 16.495], [5.148, 2.542, 24.785], [10.39, 2.588, 22.832], [7.001, 3.117, 14.812], [5.148, 4.982, 24.848], [9.561, 10.334, 19.554], [10.389, 7.84, 22.844], [8.645, 7.797, 24.805], [8.89, 0.79, 17.76], [6.896, 2.586, 22.83], [1.607, 6.801, 21.256], [8.647, 1.176, 23.316], [6.361, 4.653, 18.192], [5.15, 6.425, 23.326], [6.899, 3.835, 24.418], [8.546, 6.59, 21.246], [6.034, 9.568, 20.277], [8.294, 5.069, 18.341], [7.034, 2.426, 20.666], [3.398, 9.091, 24.422], [6.9, 5.311, 23.035], [1.649, 10.238, 24.844], [10.236, 2.936, 20.696], [5.147, 10.238, 24.845], [1.645, 7.797, 24.797], [8.65, 4.984, 24.851], [6.965, 7.915, 20.743], [3.599, 3.329, 20.818], [6.898, 9.091, 24.424], [6.489, 3.196, 16.897], [1.648, 6.426, 23.327], [6.899, 0.058, 23.03], [3.396, 7.836, 22.842], [8.46, 3.766, 20.64], [10.448, 3.884, 18.713], [9.813, 5.21, 18.248], [7.086, 8.154, 12.182], [0.206, 2.242, 16.64], [4.679, 0.467, 17.522], [3.59, 0.218, 15.318], [3.246, 2.405, 16.612], [3.28, 5.554, 18.439], [3.531, 5.182, 19.94], [6.799, 7.355, 18.681], [2.92, 7.032, 18.579], [8.35, 0.638, 12.87], [3.394, 0.884, 16.68], [9.655, 1.173, 16.438], [10.356, 6.321, 19.106], [7.979, 3.83, 11.601], [10.212, 10.433, 15.802], [7.623, 8.15, 17.616], [8.082, 4.812, 15.17], [3.296, 2.076, 19.369], [1.467, 9.709, 11.33], [9.946, 9.154, 14.061], [9.919, 3.132, 12.061], [5.072, 1.625, 21.222], [7.809, 2.074, 13.202], [6.865, 9.355, 17.026]]}, "structure_after_r2SCAN": {"cell_angstrom": [10.5, 10.5, 30.0], "elements": "O Si Si Si O O O Si O O O Si Si O Si O Si Si Si O Si O O Si O O O Si Si O O O O O Si O O Si O O Si O O O O Si O O Si O O O O Si O Si O O O Si Si O O Si O O O O O O O O O O O O O O O Hf O O O Hf O O O Hf O O Hf O Hf O O O O Hf O O O Hf O O Hf O O Hf Hf Hf O O O Hf O Hf O O O O O Hf Hf Hf Hf O O O Hf Hf O O Hf O O O Hf Hf Hf O Hf O O O O P O O O O O P O O O P P P O Dy O P O O O Dy O O O O", "tags": "00111100000110111001000110100110001110100111110011010100111110001101111012212111111212121221211121122221122121122121221212122111122212221121222111111111111111111111111111", "positions_angstrom": [[3.377, 3.662, 5.826], [4.443, 4.417, 6.81], [7.004, 6.389, 8.993], [4.248, 0.578, 13.807], [4.542, 5.366, 17.69], [8.403, 5.801, 12.06], [4.053, 10.207, 8.275], [3.452, 9.07, 7.272], [10.32, 10.194, 5.64], [0.429, 7.787, 6.923], [9.6, 4.135, 7.138], [5.486, 8.644, 12.154], [4.744, 10.372, 9.736], [0.727, 4.237, 5.183], [4.549, 3.608, 12.6], [3.6, 0.656, 10.584], [0.869, 8.147, 11.182], [1.226, 7.245, 8.272], [0.24, 4.218, 8.256], [3.533, 4.906, 12.778], [5.361, 7.169, 6.755], [0.87, 9.965, 8.095], [9.397, 2.346, 5.149], [8.299, 7.273, 11.54], [0.531, 1.312, 10.0], [4.699, 8.564, 6.368], [7.922, 2.413, 9.97], [9.644, 3.925, 5.551], [10.428, 0.563, 8.77], [1.916, 7.067, 11.882], [8.928, 0.011, 9.26], [4.219, 6.012, 6.688], [7.773, 5.666, 7.782], [6.551, 6.678, 5.763], [2.334, 0.554, 11.609], [4.744, 3.451, 10.97], [0.099, 3.773, 9.793], [0.819, 9.331, 6.595], [4.255, 2.167, 13.299], [2.749, 7.837, 8.11], [1.814, 3.294, 6.029], [8.014, 7.221, 9.922], [2.843, 0.128, 13.076], [5.256, 9.913, 13.19], [6.018, 3.974, 13.252], [3.389, 6.307, 11.889], [6.019, 4.172, 6.418], [0.948, 5.666, 8.368], [7.693, 0.849, 9.947], [6.18, 0.548, 9.42], [9.992, 1.498, 7.517], [9.813, 8.067, 11.863], [1.41, 1.772, 5.619], [4.643, 4.582, 9.792], [2.364, 9.515, 6.144], [7.235, 5.285, 6.273], [4.487, 7.369, 12.462], [1.8, 2.12, 11.743], [0.615, 7.792, 9.657], [0.424, 2.637, 10.976], [8.84, 6.038, 15.677], [4.112, 3.984, 8.335], [5.928, 7.349, 8.283], [10.37, 1.303, 5.935], [6.192, 5.192, 9.791], [7.949, 10.043, 13.925], [1.483, 3.366, 7.627], [7.622, 0.246, 11.516], [5.084, 9.052, 10.63], [9.563, 7.067, 14.73], [3.689, 5.787, 10.355], [8.346, 4.826, 5.156], [9.831, 0.463, 12.744], [3.347, 5.23, 23.078], [10.345, -0.021, 23.075], [8.635, 8.971, 20.838], [6.845, 7.758, 22.888], [6.586, 1.235, 19.04], [1.612, 3.338, 21.034], [3.289, 7.48, 20.62], [5.117, 6.814, 21.226], [0.375, 1.39, 19.477], [9.972, 5.445, 16.802], [10.346, 3.756, 24.464], [3.332, 9.371, 20.221], [8.594, 2.463, 24.835], [5.738, 3.746, 19.866], [1.596, 1.093, 23.358], [2.218, 4.476, 17.927], [5.095, 7.715, 24.844], [3.347, 3.755, 24.461], [8.392, 1.702, 15.714], [5.098, 1.092, 23.358], [8.769, 1.167, 21.095], [0.516, 9.092, 19.896], [5.85, 1.334, 15.2], [3.344, 2.504, 22.874], [6.706, 0.875, 16.997], [2.171, 0.367, 17.469], [1.6, 4.903, 24.895], [3.346, -0.023, 23.072], [8.596, 6.348, 23.375], [1.595, 2.462, 24.829], [8.872, 8.565, 18.225], [10.214, 7.495, 20.735], [8.596, 10.159, 24.892], [10.347, 5.232, 23.082], [4.627, 0.226, 19.669], [10.345, 9.012, 24.47], [1.629, 2.428, 18.063], [7.728, 6.97, 16.558], [5.096, 2.461, 24.83], [10.338, 2.508, 22.877], [6.95, 3.029, 14.805], [5.096, 4.902, 24.894], [9.522, 10.231, 19.543], [10.337, 7.759, 22.889], [8.593, 7.716, 24.85], [8.866, 0.708, 17.751], [6.845, 2.506, 22.875], [1.557, 6.73, 21.307], [8.595, 1.096, 23.36], [6.299, 4.572, 18.191], [5.098, 6.344, 23.372], [6.847, 3.755, 24.463], [8.494, 6.511, 21.3], [5.98, 9.508, 20.382], [8.221, 4.98, 18.441], [6.994, 2.329, 20.701], [3.346, 9.011, 24.467], [6.848, 5.231, 23.08], [1.597, 10.158, 24.889], [10.186, 2.819, 20.716], [5.095, 10.158, 24.89], [1.593, 7.716, 24.842], [8.598, 4.904, 24.896], [6.908, 7.842, 20.785], [3.554, 3.225, 20.849], [6.846, 9.01, 24.47], [6.475, 3.098, 16.946], [1.596, 6.345, 23.372], [6.847, -0.022, 23.075], [3.344, 7.756, 22.887], [8.418, 3.666, 20.715], [10.375, 3.778, 18.741], [9.735, 5.113, 18.297], [7.035, 8.098, 12.194], [0.184, 2.156, 16.649], [4.661, 0.405, 17.538], [3.603, 0.164, 15.322], [3.224, 2.34, 16.626], [3.221, 5.46, 18.487], [3.484, 5.081, 19.987], [6.734, 7.324, 18.736], [2.853, 6.936, 18.626], [8.328, 0.578, 12.864], [3.388, 0.822, 16.682], [9.625, 1.098, 16.424], [10.302, 6.215, 19.155], [7.941, 3.78, 11.611], [10.183, 10.359, 15.789], [7.556, 8.079, 17.64], [8.004, 4.747, 15.195], [3.257, 1.986, 19.398], [1.411, 9.667, 11.334], [9.899, 9.082, 14.058], [9.89, 3.108, 12.063], [5.016, 1.535, 21.261], [7.771, 2.01, 13.194], [6.809, 9.28, 17.047]]}, "notes_on_the_results": {"known_limit": "Where our DFT code holds a lanthanide's 4f shell in the core, it uses pslibrary's PAW files with an added f projector. That projector was set by agreement with VASP, so a repeat in VASP isn't wholly independent. "}, "run_times": ["melt and quench of 2 cells with the learned potential PET-MAD, 64 runs (170 atoms): 3,767 to 6,128 s each on 4 vCPUs (AMD EPYC).", "r²SCAN relaxation in our DFT code, 128 runs (170 atoms): 126 to 942 s each on 16 vCPUs (AMD EPYC, Intel Xeon).", "HSE06 single point in our DFT code, 4 runs (170 atoms): 458 to 932 s each on 16 vCPUs (AMD EPYC, Intel Xeon)."]}